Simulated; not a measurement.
{"formula": "TlTmSe2", "space_group": "R-3m", "property": "Seebeck coefficient against doping and temperature", "of": {"carriers": "holes"}, "method": {"name": "Boltzmann equation at a constant relaxation time, on r²SCAN's bands with spin–orbit coupling and without rVV10", "program": "VASP 6.6.1 and BoltzTraP2 26.3.1", "known_error": "In our only tests with gaps over 1 eV in r²SCAN, on three oxides and TiCoSb, whose gaps reach 2.2 eV, it fell short of all 14 measured coefficients, typically by a third."}, "notes": ["The bands are VASP's, with its own PAW files, since our DFT code can't give spin–orbit coupling with the PAW files that we made to hold 4f in the core. So their gap without the coupling can differ from the ground state's.", "BoltzTraP2 interpolated the bands from 212 k-points that symmetry leaves distinct, and misses further points near the edges by about 1 meV.", "Each mass is that of one parabolic band with as many holes and the same conductivity or Seebeck coefficient.", "The values without an axis are for grains of all orientations side by side.", "While one sign of carrier conducts, the coefficient depends on how the relaxation time changes with energy, and not on its length. The second set of values has scattering in proportion to the density of states, which in doped crystals missed measurements by more, nearly always falling short, and sometimes had the wrong sign.", "The highest power factor is sought among the dopings of 10¹⁷ to 10²¹ per cm³ that give the coefficient the carriers' own sign, and leave the Fermi level within 0.5 eV of the gap.", "Doping only moves the Fermi level in the static crystal's bands, which is crude at 10²¹ per cm³. Phonon drag and polarons are left out, and whether the crystal can be so doped or so heated isn't calculated.", "The remaining notes are on the crystal's structure and ground state.", "Tm is calculated as trivalent, with its 4f electrons held in the core, so their moment and levels are left out. Its PAW file is pslibrary's, regenerated with an added f projector that was set by agreement with VASP.", "Tm's empty 4f level may really lie below the conduction band, and narrow the gap.", "The gap in r²SCAN+rVV10 is typically 20 to 30% too narrow, by our tests.", "With spin–orbit coupling a gap in r²SCAN+rVV10 is usually too narrow, so it needn't be nearer the real one than the gap without.", "The ground state's values with spin–orbit coupling are our DFT code's without it, plus the changes that VASP finds in r²SCAN, since our DFT code can't add it with our PAW files that hold 4f electrons in the core."], "caution": "Some of these results are doubtful; see the notes after them.", "values": {"net_doping_per_cm3": [1e+18, 1e+19, 1e+20, 1e+21], "seebeck_coefficient_microvolt_per_K": {"300 K": [339, 157, 46, null], "600 K": [432, 241, 90, null], "900 K": [489, 296, 128, null]}, "seebeck_coefficient_with_scattering_by_density_of_states_microvolt_per_K": {"300 K": [287, 113, 20, null], "600 K": [376, 186, 46, null], "900 K": [428, 235, 72, null]}, "seebeck_coefficient_by_axis_microvolt_per_K": {"a": {"300 K": [341, 159, 49, null], "600 K": [437, 245, 96, null], "900 K": [496, 303, 137, null]}, "c": {"300 K": [338, 156, 44, null], "600 K": [429, 237, 85, null], "900 K": [484, 290, 121, null]}}, "conductivity_over_relaxation_time_1e18_per_ohm_m_s": {"300 K": [0.1, 0.99, 8.2, null], "600 K": [0.094, 0.92, 8.0, null], "900 K": [0.087, 0.85, 7.6, null]}, "conductivity_over_relaxation_time_by_axis_1e18_per_ohm_m_s": {"a": {"300 K": [0.062, 0.61, 5.3, null], "600 K": [0.058, 0.58, 5.2, null], "900 K": [0.055, 0.55, 5.1, null]}, "c": {"300 K": [0.18, 1.8, 14, null], "600 K": [0.17, 1.6, 13, null], "900 K": [0.15, 1.5, 13, null]}}, "undoped_seebeck_coefficient_microvolt_per_K": {"900 K": 336}, "undoped_seebeck_coefficient_with_scattering_by_density_of_states_microvolt_per_K": {"900 K": 680}, "undoped_seebeck_coefficient_by_axis_microvolt_per_K": {"a": {"900 K": 216}, "c": {"900 K": 440}}, "undoped_conductivity_over_relaxation_time_1e18_per_ohm_m_s": {"900 K": 0.0044}, "undoped_conductivity_over_relaxation_time_by_axis_1e18_per_ohm_m_s": {"a": {"900 K": 0.0031}, "c": {"900 K": 0.0071}}, "undoped_carriers_of_each_sign_per_cm3": {"900 K": 3.8e+16}, "fermi_level_below_the_valence_band_top_eV": {"300 K": [-0.04, 0.04, 0.23, null], "600 K": [-0.13, 0.0, 0.21, null], "900 K": [-0.25, -0.06, 0.19, null]}, "conductivity_mass_in_electron_masses": {"300 K": [0.28, 0.28, 0.34, null], "600 K": [0.3, 0.31, 0.35, null], "900 K": [0.32, 0.33, 0.37, null]}, "seebeck_mass_in_electron_masses": {"300 K": [0.3, 0.3, 0.33, null], "600 K": [0.31, 0.31, 0.34, null], "900 K": [0.33, 0.33, 0.35, null]}, "highest_power_factor_over_relaxation_time_1e10_W_per_m_K2_s": {"300 K": 2.5, "600 K": 6.8, "900 K": 12}, "doping_at_that_power_factor_per_cm3": {"300 K": 1e+19, "600 K": 4e+19, "900 K": 1e+20}, "seebeck_coefficient_at_that_power_factor_microvolt_per_K": {"300 K": 136, "600 K": 133, "900 K": 130}, "gap_of_these_bands_eV": 1.24}, "structure": {"cell": {"a": 4.073, "c": 23.109}, "sites": [["Tl", "3a", 0, 0, 0], ["Tm", "3b", 0, 0, 0.5], ["Se", "6c", 0, 0, 0.2342]], "relaxed_in": "r²SCAN+rVV10", "starting_structure": "a calculated one from the Materials Project"}, "ground_state": {"method": "r²SCAN+rVV10", "program": "our DFT code", "energy_above_hull_meV_per_atom": 0, "magnetic_order_without_4f_moments": "none"}, "notes_on_the_results": {"notes": ["The bands have a gap of 1.24 eV, against a gap of 1.38 eV without spin–orbit coupling. The 4f electrons of Tm are held in the core. That leaves out their moments, which would scatter the carriers, and their levels, which may lie in the gap and trap them.", "Within 0.3 eV of their top, the valence bands have maxima at the zone-boundary point k = (0, 0, 1.5) (one valley). Here k is in the reciprocal axes of the conventional cell. Valleys with a barrier of under 15 meV between them count as one.", "The undoped values hang on the gap, and the coefficient above all on the assumption that electrons and holes have the same relaxation time. At 900 K they hold only for a perfect crystal, since a real one's defects can outnumber so few carriers. At 300 and 600 K the gap is too wide for the sums to give them.", "A null Seebeck coefficient at one doping is where the Fermi level would lie over 0.5 eV beyond the gap, which wasn't calculated.", "The remaining notes are on the crystal's structure and ground state.", "The ground state's band edges weren't searched for again with spin–orbit coupling, so its gap with that may be too wide."]}, "run_times": {"this_property": ["VASP, r²SCAN single point, 2 runs (4 atoms): 17 s (49 k-points, light settings) and 39 s (242 k-points) on 4 vCPUs (AMD EPYC).", "VASP, r²SCAN single point with band energies (4 atoms, 100 k-points, bands at 96 k-points): 73 s on 4 vCPUs (AMD EPYC).", "VASP, r²SCAN+SOC single point with band energies, 3 runs (4 atoms, 100 k-points): from 2.5 min (bands at 48 k-points) to 5.0 min (bands at 128 k-points) on 16 vCPUs (AMD EPYC), summing to 11 min.", "BoltzTraP2, band interpolation and Boltzmann transport (4 atoms, 4 bands, 212 irreducible k-points): 4 s on 4 vCPUs (Intel Xeon).", "BoltzTraP2, band interpolation and search for valleys (4 atoms, 4 bands, 212 irreducible k-points): 3 s on 4 vCPUs (Intel Xeon).", "Together these used 3.0 vCPU-hours."]}}